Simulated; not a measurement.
{"formula": "Ca2LaSe3", "space_group": "P-3m1", "property": "relaxed structure and formation energy", "method": {"name": "r²SCAN+rVV10", "program": "dft"}, "notes": ["A learned potential took the relaxation's first steps, and DFT finished it. No distortion of lower symmetry was looked for, except any that an order of spins or orbitals brings, so the crystal may be unstable against one.", "The hull is built from a list of measured and predicted phases of these elements, in the same method. Most of those were relaxed by a learned potential and then loosely by DFT, which in a few left the potential's cell as it was.", "The states at the Fermi level are averaged over about 0.1 eV.", "A label such as Se1 counts that element's sites, in the structure's order.", "The formation energy is relative to fcc Ca, double hcp La and trigonal Se.", "Our list of phases has no other structure of this formula, so none was compared."], "structure": {"cell": {"a": 4.192, "c": 10.442}, "sites": [["Ca", "2d", "1/3", "2/3", 0.3387], ["La", "1a", 0, 0, 0], ["Se", "1b", 0, 0, 0.5], ["Se", "2d", "1/3", "2/3", 0.8226]], "relaxed_in": "r²SCAN+rVV10", "before_relaxation": {"source": "a calculated one from the Open Quantum Materials Database", "space_group": "P-3m1", "cell": {"a": 4.213, "c": 10.488}, "sites": [["Ca", "2d", "1/3", "2/3", 0.3381], ["La", "1a", 0, 0, 0], ["Se", "1b", 0, 0, 0.5], ["Se", "2d", "1/3", "2/3", 0.8239]]}}, "values": {"formation_energy_eV_per_atom": -2.28, "energy_above_hull_meV_per_atom": 35, "cohesive_energy_eV_per_atom": 5.07, "band_gap_eV": 0.0, "states_at_fermi_level_per_eV_per_atom": 0.27, "unenhanced_sommerfeld_coefficient_mJ_per_K2_per_mol_of_atoms": 0.64, "density_g_per_cm3": 4.76, "volume_Å3_per_atom": 26.49, "magnetic_order": "none", "dimensions_of_bonding": 3, "is_polar": false, "nearest_neighbours_Å": {"Ca–Se": 2.95, "La–Se": 3.05}, "neighbours": {"Ca": "6 Se at 2.95 Å [CaSe₆ octahedron]", "La": "6 Se at 3.05 Å [LaSe₆ octahedron, angles 87 to 93°]", "Se1": "6 Ca at 2.95 Å", "Se2": "3 Ca at 2.95 Å and 3 La at 3.05 Å"}, "lowest_mixture_of_other_formulas": [{"formula": "CaSe", "space_group": "Fm-3m", "share_of_atoms": 0.667, "formation_energy_eV_per_atom": -2.337, "structure_is_from": "the Materials Project"}, {"formula": "LaSe", "space_group": "Fm-3m", "share_of_atoms": 0.333, "formation_energy_eV_per_atom": -2.274, "structure_is_from": "the Materials Project"}], "energy_above_that_mixture_meV_per_atom": 35}, "notes_on_the_results": {"notes": ["Through its 6 Se, Ca shares edges with 9 Ca and 3 La, and corners with 3 Ca (Ca–Se–Ca 180°) and 3 La. Through its 6 Se, La shares edges with 6 Ca and 6 La, and corners with 6 Ca.", "No lower state came from starting with parallel or opposed spins."], "on_the_method": {"known_error": "On compounds with a large volume per atom in our tests, it missed measured formation enthalpies by 0.06 eV per atom and volumes by 1.7% on average. Its competing phases and elements may have used any of our builds. Put on one zero, their energies agreed within 0.13 meV per atom in nine of ten, but about one magnetic run in fifty ended in another state."}}, "run_times": {"relaxation_and_ground_state": ["The learned potential PET-MAD, first guess at the structure, which DFT may not use (6 atoms): 9 s on 4 vCPUs (AMD EPYC).", "r²SCAN+rVV10 single point, 7 runs (6 atoms): from 15 s (243 k-points, spin-polarised, light settings) to 30 s (576 k-points) on 4 vCPUs (Intel Xeon), summing to 2.5 min.", "r²SCAN+rVV10 single point, 3 runs (12 atoms, 144 k-points, spin-polarised, light settings): 8 to 21 s each on 16 vCPUs (Intel Xeon), summing to 47 s.", "r²SCAN+rVV10 relaxation (6 atoms, 243 k-points, 5 steps): 11 s on 16 vCPUs (Intel Xeon).", "r²SCAN+rVV10 single point with band energies (6 atoms, 400 k-points, bands at 192 k-points): 8 s on 16 vCPUs (Intel Xeon).", "Together these used 28 vCPU-minutes."]}}